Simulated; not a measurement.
{"formula": "LiHgRhF6", "space_group": "P-31c", "property": "refractive index and optical absorption", "method": {"name": "r²SCAN by independent particles, moved to HSE06's gap, without excitons, local fields, phonons or spin–orbit coupling", "program": "dft", "known_error": "In our tests on 54 crystals with direct gaps over 1.2 eV, it missed the refractive index measured below the gap by 3% on average, while Abbe numbers were about a quarter too high, and absorption near the edge was often only half the measured."}, "notes": ["If p, d or f levels of Hg form a band edge, spin–orbit coupling mixes them, which can brighten a weak or forbidden transition, though not one that parity forbids.", "If this gap lies between the filled and the empty d levels of Rh, excitations within that shell can absorb light far below it.", "The onsets share the error of HSE06's gap. In our tests on 13 compounds of Ru, Rh or Os without moments, to which it gave under 2.3 eV, HSE06's gap was always wider than the measured one, by 0.35 eV on average.", "The remaining notes are on the crystal's structure and ground state.", "In our tests on compounds of Rh, Ir, Pd, Pt or Au with oxygen or a halogen, the gap in r²SCAN was typically 30 to 50% narrower than HSE06's, which may itself be too wide."], "caution": "Some of these results are doubtful; see the notes after them.", "values": {"refractive_index_at_long_wavelengths": 1.73, "electronic_permittivity": 3.0, "refractive_index_at_589_nm": 1.78, "refractive_index_at_589_nm_by_polarisation": {"across c": 1.77, "along c": 1.79}, "birefringence_at_long_wavelengths": 0.007, "birefringence_at_589_nm": 0.013, "abbe_number": 20, "onset_of_direct_absorption_at_1_per_μm_eV": 3.66, "onset_above_band_gap_eV": 0.08, "onset_of_direct_absorption_at_10_per_μm_eV": 3.75, "direct_absorption_at_589_nm_per_μm": 0, "efficiency_of_an_ideal_solar_cell_0.5_μm_thick_by_direct_absorption_percent": 0.7}, "structure": {"cell": {"a": 5.173, "c": 9.952}, "sites": [["Li", "2c", "1/3", "2/3", 0.25], ["Hg", "2b", 0, 0, 0], ["Rh", "2d", "2/3", "1/3", 0.25], ["F", "12i", 0.0045, 0.3591, 0.64]], "relaxed_in": "r²SCAN", "starting_structure": "a calculated one from the Alexandria database"}, "ground_state": {"method": "r²SCAN", "program": "dft", "energy_above_hull_meV_per_atom": 0, "magnetic_order": "none"}, "notes_on_the_results": {"notes": ["Every transition is moved up by 1.65 eV, which makes the least direct gap 3.59 eV, as in HSE06. That is also its band gap.", "The transition across r²SCAN's least direct gap, at Γ, is forbidden or nearly so: its Kane energy 2|p|²/m is under 0.01 eV. No transition at that point up to 3.0 eV higher has a mean Kane energy of 1 eV.", "The polarisations' onsets lie close together: their spread, from where one reaches 1 per μm to where all do, is 0.03 eV.", "Up to 11 eV, the mean ε₂, smoothed by 0.1 eV, has peaks of 2.3 at 3.9 eV and 4.5 at 8.1 eV.", "Spin–orbit coupling, which is left out, narrows the least direct gap by 0.09 eV, and may move the onsets by as much."]}, "run_times": {"this_property": ["HSE06 single point with band energies (18 atoms, 48 k-points, bands at 4 k-points): 24 s on 16 vCPUs (AMD EPYC).", "r²SCAN single point with independent-particle optics (18 atoms, 75 k-points, 144 bands, k·p interpolation between the k-points): 58 s on 4 vCPUs (Intel Xeon).", "r²SCAN single point with independent-particle optics (18 atoms, 75 k-points, 1 k-point for the optics, 36 empty bands): 18 s on 4 vCPUs (Intel Xeon).", "Together these used 11 vCPU-minutes."]}}